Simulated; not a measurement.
{"formula": "GaTe", "space_group": "R-3m", "property": "band gap", "method": {"name": "HSE06, without phonons or spin–orbit coupling, but for the values that name the coupling", "program": "dft"}, "notes": ["The change that spin–orbit coupling makes to the gap is from HSE06 made self-consistent with it.", "In our tests on 16 gaps under 4 eV, HSE06 with the coupling was 0.2 eV narrower than measured on average, and it can be 1 eV narrower in an ionic crystal.", "Coordinates of k are in the reciprocal axes of the conventional cell."], "caution": "The crystal's structure or ground state is in some doubt; see the notes after the results.", "structure": {"cell": {"a": 4.083, "c": 25.264}, "sites": [["Ga", "6c", 0, 0, 0.0478], ["Te", "6c", 0, 0, 0.2361]], "relaxed_in": "r²SCAN+rVV10", "starting_structure": "a guess, made by putting other elements into another crystal's structure, and relaxing or resizing it with learned potentials"}, "values": {"band_gap_eV": 0.8, "gap_type": "indirect", "valence_top_at": "zone-boundary point k = (0, 0, 1.5)", "conduction_bottom_at": "zone-boundary point k = (0.5, 0, 0.5)", "least_direct_gap_eV": 1.24, "least_direct_gap_at": "zone-boundary point k = (0, 0, 1.5)", "band_gap_with_spin_orbit_eV": 0.69, "least_direct_gap_with_spin_orbit_eV": 1.14}, "measured": ["Measured on GaTe (layered, C2/m): band gap 1.8 eV (0 K).", "Measured on GaTe (C2/m): band gap 1.66 eV (298 K).", "Measured on GaTe (P63/mmc): smallest direct gap 1.45 eV (film, optical transmission)."], "ground_state": {"method": "r²SCAN+rVV10", "program": "dft", "energy_above_hull_meV_per_atom": 6, "band_gap_eV": 0.4, "band_gap_with_spin_orbit_eV": 0.32, "magnetic_order": "none"}, "notes_on_the_results": {"notes": ["The remaining notes are on the crystal's structure and ground state.", "The crystal lies 6 meV per atom above another structure of this formula, a measured one (COD 2107252) in space group C2/m."], "on_the_method": {"known_error": "In our tests on 27 semiconductors to which it gave under 1 eV, HSE06 missed the measured gap by 0.2 eV on average."}}, "run_times": {"this_property": ["HSE06 single point with band energies (4 atoms, 196 k-points, bands at 1 k-point): 24 s on 16 vCPUs (AMD EPYC).", "HSE06 single point (4 atoms, 32 k-points): 6 s on 16 vCPUs (AMD EPYC).", "HSE06+SOC single point (4 atoms, 32 k-points): 16 s on 16 vCPUs (AMD EPYC).", "Together these used 12 vCPU-minutes."]}}